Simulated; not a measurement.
{"material": "amorphous Ga₇Te₇₈Se₁₅", "family": "infrared chalcogenide glasses", "design": {"base": "Te", "second": "Ga", "second_percent": 7, "third": "Se", "third_percent": 15, "fourth": null, "fourth_percent": 0}, "nominal_atomic_percent": {"Ga": 7.0, "Se": 15.0, "Te": 78.0}, "method": "One cell of this glass. A learned potential (a NEP) made a melt of about 100 atoms at 1400 K. The DFT code then cooled it on r²SCAN+rVV10's own forces, from 1200 to 300 K at 14 K/ps under 0.3 GPa, at Γ, with large-core PAW datasets, a cutoff of 300 eV, a smearing of 0.15 eV, steps of 10 fs and a loose convergence of the electrons. It then relaxed the atoms and the volume at 0 K, with its usual datasets. One cell's values scatter about the glass's. The load was chosen to bring six trial glasses near their measured densities when a learned potential cooled them. So fast a quench leaves more disorder than a real glass has, and the composition may really crystallise or unmix. The DFT code calculated the cells in r²SCAN+rVV10 at Γ, without spin. A cell counts as relaxed if no force is over 0.15 eV/Å. A learned potential proposes how the ions follow a strain or a field, and directions in which it slides are pinned. That can leave one cell's modulus a fifth too high. The moduli are Voigt's averages, an upper bound. Neighbours are counted within 0.4 Å of the sum of their covalent radii but not across four-membered rings, and their means are over the atoms. The mean bond length averages each kind of bond's median. The formation energy is from the elements' crystals, in the same build and at the same cutoff but on their own k-meshes, with no correction. The electrons' responses are plain r²SCAN's. ε∞ and the Born charges are by perturbation theory, on a shifted 2×2×2 mesh. The spectrum is the DFT code's, of independent electrons on a 2×2×2 mesh, with the empty bands raised by HSE06's shift. Tauc's line is fitted where α is 100,000 to 400,000 per cm. The index is at 1550 nm, from that spectrum alone. The index leaves out the defects' absorption, below the Tauc gap or under 0.25 eV in r²SCAN. From that cut up to the foot of the range of Tauc's fit, or to 0.2 eV above the cut if that is higher, ε₂ is capped by a curve of Tauc's form, (1 − cut/E)², which is scaled to meet the spectrum there, so that ε₂ falls to zero with no step. That shape is a choice. The cut, and the share of ε₂ that the cap keeps, are the whole glass's. A nearly gapless cell's index can be a fifth from the others'. In plain r²SCAN this cell's gap is 0.32 eV at Γ, but 0.06 eV on the spectrum's mesh, so a gap at Γ overstates its band gap.", "check_against_measurements": "None of these values has been checked against measurements.", "atoms_in_the_cell": {"Ga": 6, "Se": 15, "Te": 76}, "density_g_per_cm3": 5.542, "youngs_modulus_gpa": null, "mean_coordination": 2.309, "mean_bond_length_angstrom": 2.726, "formation_energy_ev_per_atom": 0.031, "refractive_index": 4.392, "tauc_gap_ev": 0.644, "bulk_modulus_gpa": null, "shear_modulus_gpa": null, "hse06_gap_between_levels_at_gamma_ev": 0.473, "failures": ["It gave no response to a field. Its gap in r²SCAN is under 0.25 eV, at Γ or on a 2×2×2 mesh, which is too narrow for a response to a field."], "structure_relaxed_by_dft": {"cubic_cell_side_angstrom": 15.016, "positions_angstrom": {"Ga": [[8.646, 2.021, 9.883], [13.528, 4.702, 7.895], [8.683, 11.755, 1.654], [5.429, 6.488, 4.382], [2.924, 4.898, 5.654], [9.004, 9.254, 9.092]], "Se": [[11.207, 6.01, 13.099], [10.338, 10.845, 7.928], [7.877, 6.517, 4.237], [14.699, 2.928, 6.759], [1.928, 2.871, 1.696], [10.831, 1.024, 12.627], [14.212, 14.59, 13.5], [8.52, 13.525, 3.346], [12.236, 11.133, 0.172], [4.534, 6.4, 6.65], [7.178, 8.101, 8.086], [9.811, 0.014, 10.691], [4.045, 8.007, 3.188], [1.119, 5.587, 4.248], [4.632, 8.126, 10.672]], "Te": [[8.794, 3.688, 11.97], [6.353, 10.729, 6.584], [7.115, 5.414, 0.567], [2.455, 0.775, 4.93], [5.173, 7.083, 14.463], [7.924, 10.081, 11.347], [14.828, 9.918, 2.725], [9.386, 0.092, 6.84], [9.557, 1.752, 0.93], [14.443, 10.702, 12.287], [12.663, 8.488, 7.894], [3.24, 6.019, 9.726], [2.684, 4.588, 13.557], [11.654, 5.05, 5.929], [14.862, 6.866, 8.436], [1.151, 12.285, 14.745], [13.043, 4.335, 12.53], [6.325, 2.125, 12.755], [2.16, 3.213, 7.524], [13.971, 5.673, 0.785], [12.419, 7.354, 4.52], [2.968, 1.244, 10.856], [1.422, 10.344, 10.206], [3.193, 6.458, 1.28], [11.049, 14.376, 2.799], [12.338, 3.467, 9.97], [13.149, 14.689, 5.913], [4.98, 12.414, 10.664], [8.466, 9.119, 4.338], [2.365, 13.431, 10.348], [10.637, 7.113, 9.398], [2.564, 10.516, 1.338], [8.746, 12.679, 14.231], [5.228, 12.369, 4.472], [4.942, 11.494, 14.927], [3.081, 9.253, 12.283], [0.314, 14.004, 7.533], [0.239, 3.224, 3.636], [11.657, 14.768, 8.432], [11.649, 6.422, 2.06], [14.234, 14.669, 10.941], [0.665, 8.833, 5.046], [14.638, 7.949, 14.486], [9.173, 6.553, 6.902], [9.073, 2.785, 3.484], [13.769, 0.523, 2.021], [0.244, 2.221, 10.775], [10.404, 10.456, 13.424], [3.604, 9.793, 7.92], [2.192, 10.983, 5.917], [0.804, 2.675, 14.398], [6.671, 12.82, 8.588], [10.823, 10.305, 2.245], [9.165, 11.932, 5.806], [2.177, 14.637, 0.958], [4.609, 14.485, 6.272], [9.471, 2.837, 7.5], [6.72, 10.143, 2.294], [12.172, 12.338, 4.37], [4.015, 0.402, 13.302], [8.198, 7.685, 12.689], [7.686, 5.884, 10.57], [1.365, 13.716, 3.502], [12.582, 11.756, 10.417], [11.631, 13.907, 13.886], [7.152, 0.945, 4.555], [4.683, 3.987, 3.78], [5.423, 3.682, 8.295], [14.168, 11.495, 8.169], [12.213, 2.39, 0.656], [6.225, 1.204, 9.375], [12.616, 8.106, 12.495], [5.895, 2.99, 0.383], [1.211, 5.848, 11.505], [4.999, 13.949, 1.16], [6.784, 3.508, 5.754]]}}, "notes_on_the_results": {"why_null": "Values of youngs_modulus_gpa, bulk_modulus_gpa and shear_modulus_gpa that aren't known to be sound are left out."}, "run_times": ["melt and quench on a learned NEP in LAMMPS, and an anneal on PET-MAD-S 1.6, of which only 4 hot melts are used here, 6 runs (97 to 102 atoms): 1,160 to 1,408 s each on 4 vCPUs (AMD EPYC).", "r²SCAN+rVV10 dynamics in the DFT code, for one of a quench's four stages, 16 runs (97 to 102 atoms): 196 to 362 s each on one H100.", "r²SCAN+rVV10 relaxation, 4 runs (97 to 102 atoms): 290 to 588 s each on 8 vCPUs (Intel Xeon).", "r²SCAN optical spectrum and HSE06 levels in the DFT code, 4 runs (97 to 102 atoms): 116 to 387 s each on 16 vCPUs (AMD EPYC, Intel Xeon).", "r²SCAN+rVV10 elastic constants in the DFT code, with the ions' moves proposed by the learned potential PET-MAD-S 1.6, 4 runs (97 to 102 atoms): 462 to 676 s each on 16 vCPUs (Intel Xeon).", "r²SCAN response to a field in the DFT code (102 atoms): 42 s on one H100.", "r²SCAN+rVV10 force constants in the DFT code, along moves proposed by the learned potential PET-MAD-S 1.6 (102 atoms): 164 s on 16 vCPUs (AMD EPYC)."]}